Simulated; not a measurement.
{"formula": "ScTiSbO6", "space_group": "P-31c", "property": "point defect", "of": {"defect": "Cr on Sc's site"}, "method": {"name": "HSE06 supercell at one k-point, with the atoms held where r²SCAN left them after a search in PBEsol, and corrected for its size", "program": "VASP 6.6.1, with our DFT code for the band gap and the permittivities, and pydefect 0.10.1 for the correction", "known_error": "Twelve levels of V to Ni in five semiconductors, none an oxide or halide, lay 0.2 eV too near the valence band on average and up to 0.75."}, "notes": ["Charges from +3 to −1 were calculated, in a supercell of 72 atoms whose images lie 10.2 Å apart. There, at one mean-value k-point, away from Γ, VASP relaxed 28 defect structures with PBEsol, and then, with r²SCAN, the best at each charge that the defect held. A relaxation stops, often at its first step in the second functional, once it is predicted to gain under 4 meV more in the first or 8 meV in the second, and that gain is counted. One that runs out of steps may have up to 50 meV left. The size correction (after Kumagai and Oba) uses a static permittivity of 27 to 28 by axis.", "Only the nearest neighbours are listed, so longer bonds may be left out.", "The remaining notes are on the crystal's structure and ground state.", "In a wide-gap oxide of Ti, V, Nb, Ta, Mo or W, the gap in r²SCAN is typically 0 to 15% below the measured edge of absorption, by our tests."], "caution": "Some of these results are doubtful; see the notes after them.", "structure": {"cell": {"a": 5.103, "c": 9.12}, "sites": [["Sc", "2b", 0, 0, 0], ["Ti", "2c", "1/3", "2/3", 0.25], ["Sb", "2d", "2/3", "1/3", 0.25], ["O", "12i", 0.0025, 0.3497, 0.1334]], "relaxed_in": "r²SCAN", "starting_structure": "a calculated one from the Alexandria database"}, "values": {"host_band_gap_eV": 4.44, "stable_charges": [3, 2, 1, 0, -1], "transition_levels": [{"charges": "+3/+2", "above_valence_band_eV": 0.28, "below_conduction_band_eV": 4.16}, {"charges": "+2/+1", "above_valence_band_eV": 0.44, "below_conduction_band_eV": 4.0}, {"charges": "+1/0", "above_valence_band_eV": 0.9, "below_conduction_band_eV": 3.54}, {"charges": "0/-1", "above_valence_band_eV": 4.05, "below_conduction_band_eV": 0.39}]}, "ground_state": {"method": "r²SCAN", "program": "our DFT code", "energy_above_hull_meV_per_atom": 58, "magnetic_order": "none"}, "notes_on_the_results": {"notes": ["VASP then ran HSE06 on five of the defect's structures and on the perfect cell, with the atoms held. Those are the states that were stable in r²SCAN or might become so, with any other spin that lay lowest in PBEsol but that neither of the two could hold, and the hybrid hasn't tested any other charge. The valence-band top is the perfect cell's highest level, moved by r²SCAN's step from its k-point to the true top, and the gap of 4.4 eV is HSE06's by our DFT code. These values leave out spin–orbit coupling, which hardly changes the ground state's gap.", "As the Fermi level rises through the gap, the defect's charge goes from +3 to +2, then +1, then 0, then −1. (+3/+2) lies 0.28 eV above the valence-band top and 4.16 eV below the conduction-band bottom. (+2/+1) lies 0.44 eV above the valence-band top and 4.00 eV below the conduction-band bottom. (+1/0) lies 0.90 eV above the valence-band top and 3.54 eV below the conduction-band bottom. (0/−1) lies 4.05 eV above the valence-band top and 0.39 eV below the conduction-band bottom.", "Counting from the valence-band top, the study from r²SCAN's energies, in the same gap, has (+3/+2) at 1.05 eV; (+2/+1) at 1.08 eV; (+1/0) at 1.48 eV; (0/−1) at 3.89 eV.", "At a charge of +3, it has 6 O at 1.84 to 1.97 Å, where Sc had 6 O at 2.15 Å. At a charge of +2, with one unpaired electron and 63% of the atoms' spin on one Cr, it has 6 O at 1.90 to 2.01 Å, where Sc had 6 O at 2.15 Å. At a charge of +1, with two unpaired electrons and 86% of the atoms' spin on one Cr, it has 6 O at 1.98 to 2.02 Å, where Sc had 6 O at 2.15 Å. At a charge of 0, with three unpaired electrons and 96% of the atoms' spin on one Cr, it has 6 O at 2.07 Å, where Sc had 6 O at 2.15 Å. At a charge of −1, with four unpaired electrons and 86% of the atoms' spin on one Cr, it has 6 O at 2.08 to 2.15 Å, where Sc had 6 O at 2.15 Å.", "At a charge of +3, HSE06 leaves a force of 1.0 eV/Å, net of any in the perfect cell, on an atom, so that state might gain up to some tenths of an eV by relaxing.", "At a charge of +1 at least one starting structure didn't settle, or rearranged the whole cell, and is left out. Where Cr has a partly filled d or f shell, its levels are less sure, since its structures and spins come from semilocal functionals, and a hybrid too can misplace such a shell. That near the valence-band top, and at so high a charge, (+3/+2) may not lie in the gap at all, given the error of the correction for the cell's size.", "The charge +2 is stable by only 0.08 eV, which is within this method's error, so it may not be stable at all. In the study in r²SCAN, the last electron at a charge of −1 is bound hardly more deeply, if at all, than one that traps itself in the perfect crystal, which gains 0.42 eV with its self-interaction avoided. So it may belong or pass to the host, and that charge may not be stable. In such a compound of Ti, HSE06's gap may be too wide as well as too narrow, and the levels' depths err with it."]}, "run_times": {"this_property": ["Our DFT code, r²SCAN single point (18 atoms, 48 k-points): 11 s on 4 vCPUs (Intel Xeon).", "Our DFT code, HSE06 single point with band energies (18 atoms, 32 k-points, bands at 1 k-point): 31 s on 16 vCPUs (Intel Xeon).", "Our DFT code, r²SCAN single point with band energies (18 atoms, 144 k-points, bands at 4 k-points): 23 s on 4 vCPUs (Intel Xeon).", "Our DFT code, r²SCAN DFPT Γ-point phonons, permittivity and Born charges with their ground state (18 atoms, 48 k-points, further k-points of its own for the field's response): 26 s on 16 vCPUs (AMD EPYC).", "pydefect, finite-size charge corrections, 28 runs: 1 to 3 s each on 4 vCPUs, summing to 54 s.", "Its runs, timed or not, include those on the perfect crystal, and the semilocal search for the defect's structures."]}}